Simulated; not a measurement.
{"formula": "CaCu2As2", "space_group": "P4/nmm", "property": "relaxed structure and formation energy", "method": {"name": "r²SCAN", "program": "dft", "known_error": "On compounds other than oxides and halides in our tests, it missed measured formation enthalpies by 0.06 eV per atom and volumes by 1.6% on average. Its competing phases and elements may have used any of our builds. Put on one zero, their energies agreed within 0.13 meV per atom in nine of ten, but about one magnetic run in fifty ended in another state."}, "notes": ["A learned potential took the relaxation's first steps, and DFT finished it. No distortion of lower symmetry was looked for, except any that an order of spins or orbitals brings, so the crystal may be unstable against one.", "The hull is built from a list of measured and predicted phases of these elements, in the same method. Most of those were relaxed by a learned potential and then loosely by DFT, which in a few left the potential's cell as it was.", "In our tests the cohesive energies of 22 transition metals missed by 0.4 eV per atom on average, and a compound carries its elements' errors in proportion.", "The states at the Fermi level are averaged over about 0.1 eV.", "A label such as Cu1 counts that element's sites, in the structure's order.", "The formation energy is relative to fcc Ca, fcc Cu and black As (not its usual form)."], "structure": {"origin_choice": 2, "cell": {"a": 4.15, "c": 10.207}, "sites": [["Ca", "2c", 0.25, 0.25, 0.2412], ["Cu", "2a", 0.75, 0.25, 0], ["Cu", "2c", 0.25, 0.25, 0.633], ["As", "2b", 0.75, 0.25, 0.5], ["As", "2c", 0.25, 0.25, 0.8646]], "relaxed_in": "r²SCAN", "before_relaxation": {"source": "a calculated one from the Alexandria database", "space_group": "P4/nmm", "origin_choice": 2, "cell": {"a": 4.187, "c": 10.319}, "sites": [["Ca", "2c", 0.25, 0.25, 0.2404], ["Cu", "2a", 0.75, 0.25, 0], ["Cu", "2c", 0.25, 0.25, 0.6343], ["As", "2b", 0.75, 0.25, 0.5], ["As", "2c", 0.25, 0.25, 0.8653]]}}, "values": {"formation_energy_eV_per_atom": -0.576, "energy_above_hull_meV_per_atom": 9, "cohesive_energy_eV_per_atom": 3.7, "band_gap_eV": 0.0, "states_at_fermi_level_per_eV_per_atom": 0.29, "unenhanced_sommerfeld_coefficient_mJ_per_K2_per_mol_of_atoms": 0.67, "density_g_per_cm3": 5.99, "volume_Å3_per_atom": 17.58, "magnetic_order": "none", "dimensions_of_bonding": 3, "is_polar": false, "nearest_neighbours_Å": {"Cu–As": 2.36, "Ca–As": 3.13}, "neighbours": {"Ca": "8 As (4 at 3.13 and 4 at 3.36 Å) and 8 Cu (4 at 3.20 and 4 at 3.22 Å) [1 more As at 3.84 Å]", "Cu1": "4 As at 2.49 Å, 4 Cu at 2.93 Å and 4 Ca at 3.22 Å [CuAs₄ tetrahedron]", "Cu2": "5 As (1 at 2.36 and 4 at 2.48 Å)", "As1": "4 Cu at 2.48 Å, 4 As at 2.93 Å and 4 Ca at 3.36 Å", "As2": "5 Cu (1 at 2.36 and 4 at 2.49 Å) and 4 Ca at 3.13 Å"}, "lowest_mixture_of_other_formulas": [{"formula": "Ca2Cu3As4", "space_group": "C222", "share_of_atoms": 0.72, "formation_energy_eV_per_atom": -0.649, "structure_is_from": "our own calculations"}, {"formula": "CaCu4As2", "space_group": "P4_2/mnm", "share_of_atoms": 0.28, "formation_energy_eV_per_atom": -0.422, "structure_is_by_analogy": true}], "energy_above_that_mixture_meV_per_atom": 9}, "notes_on_the_results": {"notes": ["Through its 8 As, Ca shares faces with 4 Ca and 5 Cu, edges with 4 Ca and 4 Cu, and corners with 4 Ca and 12 Cu. Through its 4 As, Cu1 shares edges with 4 Ca and 4 Cu, and corners with 8 Ca and 8 Cu (Cu–As–Cu 113 to 124°). Through its 5 As, Cu2 shares faces with 5 Ca, edges with 4 Cu, and corners with 4 Ca and 8 Cu (Cu–As–Cu 114 to 124°).", "Another structure of this formula, one from the Materials Project in space group I4/mmm, lies 20 meV per atom above the crystal.", "The relaxed crystal is itself among the listed phases, one from Alexandria.", "No lower state came from starting with parallel spins.", "Its electrons could fill whole bands, but these overlap the next by at least 1.09 eV."]}, "run_times": {"relaxation_and_ground_state": ["The learned potential PET-MAD, first guess at the structure, which DFT may not use (10 atoms): 10 s on 4 vCPUs (AMD EPYC).", "r²SCAN single point, 5 runs (10 atoms): from 10 s (196 k-points, light settings) to 30 s (486 k-points) on 4 vCPUs (Intel Xeon), summing to 1.7 min.", "r²SCAN relaxation, 2 runs (10 atoms): 8 s (256 k-points, 5 steps) and 9 s (486 k-points, 4 steps) on 16 vCPUs (Intel Xeon).", "r²SCAN single point with band energies (10 atoms, 256 k-points, bands at 126 k-points): 14 s on 16 vCPUs (Intel Xeon).", "Together these used 16 vCPU-minutes."]}}